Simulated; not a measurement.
{"formula": "SiC", "space_group": "P6_3mc", "property": "point defect", "of": {"defect": "H on C's site", "site": ["C", "2a", 0, 0, 0.1874]}, "method": {"name": "DD-RSH-CAM supercell at one k-point, with the atoms relaxed from where r²SCAN left them after a search in PBEsol, and corrected for its size, with r²SCAN's changes of energy in a larger supercell of 184 atoms", "program": "VASP 6.6.1, with our DFT code for the band gap and the permittivities, and pydefect 0.10.1 for the correction", "known_error": "This sort of defect wasn't checked systematically, but donors' levels deeper than 0.1 eV were 0.4 eV from measured ones on average, and anion vacancies' 0.2 eV; those tests had no larger supercell and no relaxation in the hybrid. This method failed a later check on impurities of many sorts, though it would have passed without the cases in Ge. It missed 6 of 24 measured levels, and we allowed at most a fifth. With each missed one put at a band edge, it was off by 19% of the gap on average, and a guess of mid-gap by 28%. That leaves out 82 more, which it hadn't settled or hadn't been run for. Of the 17 in hosts other than Ge it missed 3, and was off by 14%, against that guess's 25%."}, "notes": ["Only the nearest neighbours are listed, so longer bonds may be left out. An element's sites are numbered in the order in which the structure lists them.", "The remaining notes are on the crystal's structure and ground state.", "A crystal with this formula and space group has been made, but this one began from another, predicted structure, and needn't have the same arrangement of atoms.", "The gap in r²SCAN is typically 20 to 30% too narrow, by our tests."], "structure": {"cell": {"a": 3.078, "c": 10.076}, "sites": [["Si", "2a", 0, 0, 0], ["Si", "2b", "1/3", "2/3", 0.2501], ["C", "2a", 0, 0, 0.1874], ["C", "2b", "1/3", "2/3", 0.4381]], "relaxed_in": "r²SCAN", "starting_structure": "a calculated one from the Alexandria database"}, "values": {"host_band_gap_eV": 3.36, "stable_charges": [3, 1, 0, -1], "transition_levels": [{"charges": "+3/+1", "above_valence_band_eV": 1.0, "below_conduction_band_eV": 2.36}, {"charges": "+1/0", "above_valence_band_eV": 2.12, "below_conduction_band_eV": 1.23}, {"charges": "0/-1", "above_valence_band_eV": 2.78, "below_conduction_band_eV": 0.57}], "capture_of_a_carrier": {"charge_before": 0, "captures": "hole", "zero_phonon_line_eV": 2.12, "relaxation_energy_eV": 0.41, "mean_phonon_energy_meV": 80, "huang_rhys_factor": 5.1, "classical_barrier_to_nonradiative_capture_eV": 1.78, "emission_peak_if_radiative_eV": 1.71, "emission_width_at_300_K_eV": 0.45}}, "ground_state": {"method": "r²SCAN", "program": "our DFT code", "energy_above_hull_meV_per_atom": 0, "magnetic_order": "none"}, "notes_on_the_results": {"notes": ["Charges from +3 to −3 were calculated, in a supercell of 96 atoms whose images lie 10.1 Å apart. There, at one mean-value k-point, away from Γ, VASP relaxed 53 defect structures with PBEsol, and then, with r²SCAN, the best at each charge that the defect held. A relaxation stops, often at its first step in the second functional, once it is predicted to gain under 4 meV more in the first or 8 meV in the second, and that gain is counted. One that runs out of steps may have up to 50 meV left. The size correction (after Kumagai and Oba) uses a static permittivity of 9.8 to 10.4 by axis. Each of two sites of C had its own search through the charges. The numbers here are for the site C1, on which the defect costs least in r²SCAN, to within 0.05 eV, at a charge of 0.", "VASP then relaxed the perfect cell and seven of the defect's structures in DD-RSH-CAM, on the same lattice. The perfect cell's atoms hardly moved. The valence-band top is the perfect cell's highest level, moved by r²SCAN's step from its k-point to the true top, and the gap of 3.4 eV is DD-RSH-CAM's by our DFT code. DD-RSH-CAM's share of exact exchange falls from 100% at short range to 15% at long range, which is the inverse of the crystal's electronic permittivity, and is half way between at 0.3 Å.", "With r²SCAN, VASP also relaxed the states that are stable or nearly so in a larger supercell, of 184 atoms whose images lie 13.0 Å apart, and corrected them likewise. That changed their energies by −0.14 eV at +3, 0.00 eV at +2, +0.06 eV at +1, +0.07 eV at 0, +0.08 eV at −1 and +0.01 eV at −2. DD-RSH-CAM wasn't run in that cell, and its energies at those charges are given the same changes.", "As the Fermi level rises through the gap, the defect's charge goes from +3 to +1, then 0, then −1. (+3/+1) lies 1.00 eV above the valence-band top and 2.36 eV below the conduction-band bottom. It takes more than one electron at once (negative U), and there the charge +2 lies 0.13 eV higher. (+1/0) lies 2.12 eV above the valence-band top and 1.23 eV below the conduction-band bottom. (0/−1) lies 2.78 eV above the valence-band top and 0.57 eV below the conduction-band bottom.", "Counting from the valence-band top, the study from r²SCAN's energies, in HSE06's gap of 3.1 eV, has (+3/+1) at 0.90 eV; (+1/0) at 2.03 eV; (0/−1) at 2.74 eV. That puts (+3/+1) 2.24 eV, (+1/0) 1.11 eV and (0/−1) 0.40 eV below HSE06's conduction-band bottom.", "At a charge of +3, it has 3 Si at 1.97 to 2.24 Å, where C had 4 Si at 1.89 Å (of which 1 Si is now 2.51 Å away). At a charge of +1, it has 2 Si at 1.65 Å, where C had 4 Si at 1.89 Å (of which 2 Si are now 2.66 Å away), and lies 1.0 Å off the site. At a charge of 0, with one unpaired electron and 61% of the atoms' spin on two Si, it has 2 Si at 1.64 Å, where C had 4 Si at 1.89 Å (of which 2 Si are now 2.52 Å away), and lies 0.9 Å off the site. At a charge of −1, it has 2 Si at 1.61 to 1.64 Å, where C had 4 Si at 1.89 Å (of which 2 Si are now 2.38 Å away), and lies 0.9 Å off the site.", "At a charge of −3 it can rearrange, but the best such structure that was found misses being stable by 0.62 eV where it comes nearest: it has 3 Si at 1.68 to 1.73 Å, where C had 4 Si at 1.89 Å (of which 1 Si is now 2.45 Å away), and lies 0.9 Å off the site.", "The defect's own relaxation in DD-RSH-CAM gained 0.01 eV at +3, 0.01 eV at +2, 0.01 eV at +1, 0.01 eV at 0, 0.01 eV at −1, 0.00 eV at −2 and 0.01 eV at −3.", "At a charge of 0 the defect can capture a hole from the valence-band top, which frees 2.12 eV. The atoms then move, by 1.1 amu^½ Å in mass-weighted distance, and give 0.41 eV to phonons, so the emission peaks at 1.71 eV. Of that relaxation, 0.10 eV is the correction for the cell's size, mostly for the ions' polarisation beyond it. The motion and its forces are only those within the cell. By the forces that set off that motion, the phonons' mean energy is 80 meV, and so the Huang–Rhys factor is 5.1. That makes the band 0.43 eV wide at half its height in the cold, and 0.45 eV at 300 K. The two states' parabolas cross 1.8 eV up, which is the classical barrier to capture without light. Any error in DD-RSH-CAM's gap passes into these energies. Stiff modes rule the phonons' mean energy, so the Huang–Rhys factor is a lower bound. This hybrid's light wasn't checked against measurement.", "The levels on the other site are only for information, and are from r²SCAN's energies in the first supercell, counted from HSE06's valence-band top. On C2 it costs 0.11 eV more in mid-gap, and has (+3/+2) at 0.83 eV; (+2/+1) at 0.88 eV; (+1/0) at 2.06 eV; (0/−1) at 2.72 eV.", "The functionals r²SCAN, HSE06 and DD-RSH-CAM agree that this defect can turn positive (a donor level) or negative (an acceptor level), and that it is stable at a charge of +3, +1, 0 and −1. A level counts here however deep it is, and needn't dope the crystal. Further charges may be stable in r²SCAN. Of the levels that can be compared, (0/−1) differs most: r²SCAN, HSE06 and DD-RSH-CAM put it 87%, 84% and 83% of the way up their gaps, and differ by 4% of the gap. These results aren't independent: each hybrid starts from r²SCAN's structures and spins and tries no other charge, and r²SCAN takes HSE06's band edges.", "Across a series of dopants on C's site in this crystal, r²SCAN, HSE06 and DD-RSH-CAM mostly agree on the trend of the levels that all three give as values. Among 26 dopants, 612 pairs of those levels have the same charges and lie at least 5% of the gap apart in some functional, and all three put 551 of these pairs in the same order. That leaves out any level that one of them doesn't settle, on which they may agree less. On whether a dopant can turn positive, negative, both or neither anywhere in the gap, they agree for 20 of the 24 whose stable charges all three give."]}, "run_times": {"this_property": ["Our DFT code, r²SCAN DFPT permittivity and Born charges with their ground state (8 atoms, 192 k-points, further k-points of its own for the field's response): 10 s on 4 vCPUs (AMD EPYC).", "Our DFT code, RPA@r²SCAN dielectric matrix at one q-point with its ground state (8 atoms, 9 k-points, 742 empty bands, 150 eV screening cutoff): 9 s on 4 vCPUs (AMD EPYC).", "Our DFT code, DD-RSH-CAM single point (8 atoms, 192 k-points): 10 s on 16 vCPUs (AMD EPYC).", "Our DFT code, DD-RSH-CAM's screened stand-in single point with band energies (8 atoms, 192 k-points, bands at 2 k-points): 21 s on 16 vCPUs (AMD EPYC).", "Our DFT code, r²SCAN single point (8 atoms, 192 k-points): 10 s on 4 vCPUs (Intel Xeon).", "Our DFT code, HSE06 single point with band energies (8 atoms, 192 k-points, bands at 2 k-points): 10 s on 16 vCPUs (Intel Xeon).", "Our DFT code, r²SCAN single point with band energies (8 atoms, 300 k-points, bands at 4 k-points): 7 s on 4 vCPUs (Intel Xeon).", "Our DFT code, r²SCAN DFPT Γ-point phonons, permittivity and Born charges with their ground state (8 atoms, 192 k-points, further k-points of its own for the field's response): 13 s on 16 vCPUs (Intel Xeon).", "pydefect, finite-size charge corrections, 71 runs: 2 to 4 s each on 4 vCPUs (AMD EPYC), summing to 3.5 min.", "Its runs, timed or not, include those on the perfect crystal, and the semilocal search for the defect's structures."]}}